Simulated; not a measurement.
{"material": "amorphous As₃₁Ge₂₇S₂₇Se₁₅", "family": "infrared chalcogenide glasses", "design": {"base": "Ge", "second": "S", "second_percent": 27, "third": "As", "third_percent": 31, "fourth": "Se", "fourth_percent": 15}, "nominal_atomic_percent": {"As": 31.0, "Ge": 27.0, "S": 27.0, "Se": 15.0}, "method": "A learned potential (a NEP) cooled 6 melts of about 100 atoms (starting temperature 1200 K) at 0.7 K/ps, under 0.3 GPa, and another, PET-MAD, annealed them. r²SCAN+rVV10 then relaxed each glass's atoms and volume at 0 K. The melts were cooled under a load, which was chosen to bring six trial glasses near their measured densities. So fast a quench leaves more disorder than a real glass has, and the composition may really crystallise or unmix. VASP then calculated the cells in r²SCAN+rVV10 at one k-point, without spin. A cell counts as relaxed if no force is over 0.15 eV/Å. A learned potential proposes how the ions follow a strain or a field, and directions in which it slides are pinned. That can leave one cell's modulus a fifth too high. The moduli are Voigt's averages, an upper bound. Neighbours are counted within 0.4 Å of the sum of their covalent radii but not across four-membered rings, and their means are over the atoms. The mean bond length averages each kind of bond's median. The formation energy is from the elements' crystals and molecules, whose runs had their own cutoff and k-meshes, with no correction. The electrons' responses are plain r²SCAN's. The spectrum is of independent electrons on a finer mesh, with the empty bands raised by HSE06's shift. Tauc's line is fitted where α is 100,000 to 400,000 per cm. The index is at 1550 nm, from that spectrum alone. The index leaves out the defects' absorption, below the Tauc gap or under 0.25 eV in r²SCAN. A nearly gapless cell's index can be a fifth from the others'.", "check_against_measurements": {"summary": "Against measurements on chalcogenide films and glasses, this method's mean error, and its root-mean-square error in a change, were: density 3% low and 4% (32 cases, and 1 with no value); Young's modulus 14% low and 20% (32 cases); index 7% high and 11% (18 cases); dielectric constant κ 4% high and 24% (8 cases, and 2 with no value); Tauc gap 22% low and 29% (27 cases). Over amorphous materials of all sorts, they were 1% high and 2% for 50 bond lengths, and 1% high and 13% for 53 coordination numbers. Between like materials the Tauc gap did no better than predicting no change. There were too few cases to judge dielectric constant κ. No formation energy or thermal conductivity was compared.", "properties": {"density": {"bar": "met", "least_change_taken_as_resolved": "10%"}, "Young's modulus": {"bar": "missed, with an error in a change of 20%, against a bar of 13% and 44% for predicting no change", "least_change_taken_as_resolved": "22%"}, "refractive index": {"bar": "missed, with an error in a change of 11%, against a bar of 3.5% and 22% for predicting no change", "least_change_taken_as_resolved": "13%"}, "mean bond length": {"bar": "missed, with an error in a change of 2.7% among films, against a bar of 2% and 22% for predicting no change", "least_change_taken_as_resolved": "4%"}, "mean coordination number": {"bar": "missed, with an error in a change of 13% (15% among films), against a bar of 10% and 69% for predicting no change", "least_change_taken_as_resolved": "17%"}}, "failed": {"Tauc gap, between like materials": "an error in a change of 29%, against a bar of 9% and 24% for predicting no change"}}, "remarks": ["Tauc's line is fitted to the cells' mean r²SCAN spectrum of independent electrons, raised by that much, where α is 100,000 to 400,000 cm⁻¹."], "density_g_per_cm3": {"mean": 4.017, "standard_error": 0.028, "cells": 6}, "youngs_modulus_gpa": {"mean": 25.303, "standard_error": 1.338, "cells": 6}, "refractive_index": {"mean": 2.97, "standard_error": 0.05, "cells": 4}, "static_dielectric_constant": {"mean": 13.444, "standard_error": 1.644, "cells": 4}, "tauc_gap_ev": {"mean": 1.211, "standard_error": 0.063, "cells": 4}, "mean_coordination": {"mean": 2.847, "standard_error": 0.007, "cells": 6}, "mean_bond_length_angstrom": {"mean": 2.382, "standard_error": 0.002, "cells": 6}, "formation_energy_ev_per_atom": {"mean": -0.096, "standard_error": 0.005, "cells": 6}, "reuss_lower_bound_on_youngs_modulus_gpa": 22.372, "neighbours": {"As": {"As": {"number": 1.839, "median_distance_angstrom": 2.493}, "Ge": {"number": 0.72, "median_distance_angstrom": 2.489}, "S": {"number": 0.28, "median_distance_angstrom": 2.269}, "Se": {"number": 0.204, "median_distance_angstrom": 2.42}}, "Ge": {"As": {"number": 0.827, "median_distance_angstrom": 2.489}, "Ge": {"number": 0.309, "median_distance_angstrom": 2.541}, "S": {"number": 1.747, "median_distance_angstrom": 2.255}, "Se": {"number": 0.932, "median_distance_angstrom": 2.399}}, "S": {"As": {"number": 0.321, "median_distance_angstrom": 2.269}, "Ge": {"number": 1.747, "median_distance_angstrom": 2.255}}, "Se": {"As": {"number": 0.422, "median_distance_angstrom": 2.42}, "Ge": {"number": 1.678, "median_distance_angstrom": 2.399}}}, "spectrum": {"note": "Near and below the gap it includes the defect states that so fast a quench leaves.", "photon_energy_ev": [0.2, 0.7, 1.2, 1.7, 2.2, 2.7, 3.2, 3.7, 4.2], "epsilon_2": [0.0, 1.281, 0.753, 2.054, 3.841, 5.523, 7.141, 8.326, 9.127]}, "notes_on_the_results": {"remarks": ["HSE06's highest filled and lowest empty levels at Γ, which may be a defect's, lie 0.75, 1.51, 0.86, 1.44 eV apart in the cells. It puts the six levels on each side of the gap 0.44 eV further apart, on average, than r²SCAN does.", "The cells' own indices are 3.002, 2.826, 3.063, 2.985, and those cells' mean density is 4.013 g/cm³."]}, "run_times": ["melt and quench on a learned NEP in LAMMPS, and an anneal on PET-MAD-S 1.6, 6 runs (97 to 103 atoms): 891 to 1,343 s each on 4 vCPUs (AMD EPYC, Intel Xeon).", "r²SCAN+rVV10 relaxation in VASP, 6 runs (97 to 103 atoms): 368 to 1,246 s each on 16 vCPUs (AMD EPYC).", "r²SCAN response to a field in VASP, 4 runs (97 to 103 atoms): 2,167 to 4,250 s each on 16 vCPUs (AMD EPYC).", "r²SCAN+rVV10 force constants in VASP, 4 runs (97 to 103 atoms): 461 to 992 s each on 16 vCPUs (AMD EPYC, Intel Xeon).", "r²SCAN+rVV10 elastic constants in VASP, 6 runs (97 to 103 atoms): 693 to 1,404 s each on 16 vCPUs (AMD EPYC, Intel Xeon).", "HSE06 levels in VASP, 4 runs (97 to 103 atoms): 177 to 228 s each on 16 vCPUs (AMD EPYC).", "r²SCAN optical spectrum in VASP, 4 runs (97 to 103 atoms): 449 to 962 s each on 16 vCPUs (AMD EPYC)."]}